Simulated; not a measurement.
{"formula": "C6H16Cl2N2Pd", "space_group": "Cc", "property": "refractive index and optical absorption", "method": {"name": "r²SCAN+rVV10 by independent particles, moved to HSE06's gap, without excitons, local fields, phonons or spin–orbit coupling", "program": "dft", "known_error": "In our tests on three crystals of molecules or rare-gas atoms the refractive index was 6 to 9% too high, partly because their relaxed cells are denser than the measured ones."}, "notes": ["If this gap lies between the filled and the empty d levels of Pd, excitations within that shell can absorb light far below it.", "The onsets rest on HSE06's gap, which is too narrow in such crystals, and leave out excitons, which lower a real edge and so take back much of that error, or reverse it. In our two tests, that gap lay 0.3 and 0.4 eV above the measured edge of absorption.", "Coordinates of k are in the reciprocal axes of the conventional cell.", "The remaining notes are on the crystal's structure and ground state.", "In a crystal of molecules, the gap in r²SCAN+rVV10 was typically 35 to 45% narrower than by G₀W₀ in our tests."], "caution": "Some of these results are doubtful; see the notes after them.", "values": {"refractive_index_at_long_wavelengths": 1.72, "electronic_permittivity": 2.97, "refractive_index_at_589_nm": 1.75, "refractive_index_at_589_nm_by_polarisation": {"along b": 1.72, "nearly perpendicular to the ab plane": 1.74, "at 9° from a": 1.8}, "birefringence_at_long_wavelengths": 0.067, "birefringence_at_589_nm": 0.078, "abbe_number": 31, "onset_of_direct_absorption_at_1_per_μm_eV": 4.13, "onset_above_band_gap_eV": 0.04, "onset_of_direct_absorption_at_10_per_μm_eV": 4.23, "direct_absorption_at_589_nm_per_μm": 0, "efficiency_of_an_ideal_solar_cell_0.5_μm_thick_by_direct_absorption_percent": 0.0}, "structure": {"cell": {"a": 15.931, "b": 5.856, "c": 11.736, "beta": 114.75}, "sites": [["N", "4a", 0, 0.0191, 0], ["N", "4a", 0.1847, 0.1516, 0.1422], ["H", "4a", 0.0162, 0.2659, 0.877], ["H", "4a", 0.0547, 0.2312, 0.419], ["H", "4a", 0.0898, 0.2529, 0.5833], ["H", "4a", 0.1479, 0.122, 0.9488], ["H", "4a", 0.1976, 0.1318, 0.7607], ["H", "4a", 0.2031, 0.4482, 0.0535], ["H", "4a", 0.2199, 0.1006, 0.5392], ["H", "4a", 0.2527, 0.1231, 0.3385], ["H", "4a", 0.2616, 0.4485, 0.2206], ["H", "4a", 0.3022, 0.0416, 0.7532], ["H", "4a", 0.3042, 0.2784, 0.1298], ["H", "4a", 0.3666, 0.4797, 0.9932], ["H", "4a", 0.4054, 0.25, 0.927], ["H", "4a", 0.4071, 0.2399, 0.3831], ["H", "4a", 0.4379, 0.4613, 0.3022], ["H", "4a", 0.4506, 0.2819, 0.0926], ["Pd", "4a", 0.0598, 0.2459, 0.1473], ["C", "4a", 0.0766, 0.1332, 0.5062], ["C", "4a", 0.1607, 0.0074, 0.0277], ["C", "4a", 0.2377, 0.0159, 0.2564], ["C", "4a", 0.2421, 0.3456, 0.1362], ["C", "4a", 0.4255, 0.3739, 0.0039], ["C", "4a", 0.4633, 0.3451, 0.3828], ["Cl", "4a", 0.1352, 0.4985, 0.3102], ["Cl", "4a", 0.4184, 0.1626, 0.6492]], "relaxed_in": "r²SCAN+rVV10", "starting_structure": "a measured one from the Crystallography Open Database"}, "ground_state": {"method": "r²SCAN+rVV10", "program": "dft", "energy_above_hull_meV_per_atom": 156, "magnetic_order": "none"}, "notes_on_the_results": {"notes": ["Every transition is moved up by 1.40 eV, which makes the least direct gap 4.13 eV, as in HSE06. The band gap in HSE06 is 4.09 eV, and without phonons nothing is absorbed between the two.", "The transition across r²SCAN+rVV10's least direct gap, at the zone-boundary point k = (0.5, 0.5, 0), is weak: its Kane energy 2|p|²/m is 0.05 eV, as a mean over polarisations. The first transition at that point whose mean Kane energy is 1 eV or more lies 1.46 eV higher.", "The polarisations' onsets lie close together: their spread, from where one reaches 1 per μm to where all do, is 0.04 eV.", "Up to 11 eV, the mean ε₂, smoothed by 0.1 eV, has peaks of 0.53 at 4.3 eV, 0.56 at 5.1 eV, 4.6 at 5.9 eV and 2.3 at 7.6 eV.", "Spin–orbit coupling, which is left out, narrows the band gap by 0.06 eV, and may move the onsets by as much."]}, "run_times": {"this_property": ["HSE06 single point with band energies (54 atoms, 24 k-points, bands at 5 k-points): 60 s on 32 vCPUs (Intel Xeon).", "r²SCAN+rVV10 single point with independent-particle optics (54 atoms, 36 k-points, 217 bands, k·p interpolation between the k-points): 65 s on 16 vCPUs (Intel Xeon).", "r²SCAN+rVV10 single point with independent-particle optics (54 atoms, 36 k-points, 1 k-point for the optics, 84 empty bands): 43 s on 16 vCPUs (Intel Xeon).", "Together these used 61 vCPU-minutes."]}}